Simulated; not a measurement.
{"formula": "ZnCr2O4", "space_group": "Fd-3m", "property": "relaxed structure and formation energy", "method": {"name": "r²SCAN+U (U = 1 eV on Cr)", "program": "dft", "known_error": "On oxides and halides with a U in our tests, it missed measured formation enthalpies by 0.03 eV per atom and volumes by 1% on average. Its competing phases and elements may have used any of our builds. Put on one zero, their energies agreed within 0.13 meV per atom in nine of ten, but about one magnetic run in fifty ended in another state."}, "notes": ["A learned potential took the relaxation's first steps, and DFT finished it. No distortion of lower symmetry was looked for, except any that an order of spins or orbitals brings, so the crystal may be unstable against one.", "The hull is built from a list of measured and predicted phases of these elements, in the same method. Most of those were relaxed by a learned potential and then loosely by DFT, which in a few left the potential's cell as it was.", "The energies of the metals with a U, and of O₂, F₂ and Cl₂, each have a shift that is fitted to measured formation enthalpies.", "The formation energy is relative to hcp Zn, Cr's fitted energy and O₂'s fitted energy.", "Its gap is called direct or indirect in the zone of the magnetic cell, which is twice as large as the crystal's primitive cell and folds its bands.", "In our tests on oxides, the gap in r²SCAN with a U missed measured ones by 0.5 eV on average, and was about as often too wide as too narrow.", "r²SCAN+U can choose the wrong magnetic order, or give one to a crystal that really has none."], "caution": "Some of these results are doubtful; see the notes after them.", "values": {"formation_energy_eV_per_atom": -2.261, "energy_above_hull_meV_per_atom": 0, "band_gap_eV": 3.09, "gap_is_direct": true, "least_direct_gap_eV": 3.09, "density_g_per_cm3": 5.36, "volume_Å3_per_atom": 10.32, "magnetic_order": "antiferromagnetic", "kind_of_order_is_decided_in_this_method": true, "net_moment_μB_per_formula_unit": 0.0, "dimensions_of_bonding": 3, "is_polar": false, "nearest_neighbours_Å": {"Zn–O": 1.96, "Cr–O": 1.99}, "neighbours": {"Zn": "4 O at 1.96 Å [ZnO₄ tetrahedron]", "Cr": "6 O at 1.99 Å [CrO₆ octahedron, angles 85 to 95°]", "O": "1 Zn at 1.96 Å and 3 Cr at 1.99 Å"}, "shortest_distances_of_other_pairs_Å": {"Cr–Cr": 2.94, "Zn–Cr": 3.45, "Zn–Zn": 3.61}, "lowest_mixture_of_other_formulas": [{"formula": "Zn6Cr9O20", "space_group": "R-3m", "share_of_atoms": 0.769, "formation_energy_eV_per_atom": -2.175, "structure_is_by_analogy": true}, {"formula": "Cr2O3", "space_group": "R-3c", "share_of_atoms": 0.22, "formation_energy_eV_per_atom": -2.375, "structure_is_from": "the Materials Project"}, {"formula": "Zn", "share_of_atoms": 0.011}], "energy_above_that_mixture_meV_per_atom": -66}, "measured": ["Measured at 298 K: a = 8.329 Å (Levy, American Mineralogist, 2005; COD 9003703). The relaxed volume is the same. In the measured cell, the relaxed fractional coordinates put every atom within 0.08 Å of its measured place. One Zn atom's 4 nearest O in the measured crystal lie at a mean of 2.04 Å, and in the relaxed one the same atoms lie at a mean of 1.97 Å. Either the calculation or the measurement may be at fault, since published coordinates are often much less sure than the cell.", "The measured enthalpy of formation is −2.279 eV per atom, at 298.15 K, from high-temperature equilibria, taken here to be of the form with space group Fd-3m (assessed by Ziemniak et al., Report LM-06K145, 2007).", "The measured magnetic order is antiferromagnetic, in a non-collinear, commensurate pattern, by neutron scattering, at low temperature (quoted by Glazkov et al., arXiv:0807.0546, 2008).", "The measured Néel temperature is 12.5 K, together with a distortion of the cubic structure, from the heat capacity, on a single crystal (Kant et al., arXiv:0906.3639, 2009).", "The measured Weiss temperature is −398 K, from the magnetic susceptibility, on a polycrystal (Rudolf et al., arXiv:cond-mat/0701080, 2007).", "The measured bulk modulus is 183.1 GPa, with a fitted pressure derivative of 7.9, at room temperature, by high-pressure x-ray diffraction, on a powder (Levy et al., American Mineralogist, 2005).", "The measured heat capacity is 18.37 J/(K·mol of atoms), at 298.15 K, by calorimetry (assessed by Ziemniak et al., Report LM-06K145, 2007).", "The measured standard entropy is 18.2 J/(K·mol of atoms), at 298.15 K, by adiabatic calorimetry (quoted by Ziemniak et al., Report LM-06K145, 2007).", "The measured mean linear thermal expansion is 7.67 × 10⁻⁶/K, from 298 to 1,240 K, by x-ray powder diffraction (Levy et al., American Mineralogist, 2005).", "The measured highest Raman-active phonon that isn't an LO mode is 688 cm⁻¹, at room temperature, by Raman scattering, on a single crystal (Kant et al., Physical Review B, 2009).", "A measured enthalpy of formation is usually for about 298 K, and from the elements in their standard states. It includes zero-point motion and the heat that the compound and its elements take up from 0 K, which a calculated formation energy leaves out.", "A real order can be non-collinear, or repeat over a longer distance than any of the few arrangements that are calculated.", "Measured: density 5.3 g/cm³ (spinel).", "Measured: density 5.29 g/cm³ (298 K).", "Measured: formation enthalpy -1554 kJ/mol (298 K).", "Measured: formation enthalpy -1548.1 kJ/mol, or -2.2921 eV/atom (298 K).", "Measured: formation enthalpy -1548.1 kJ/mol (298 K).", "Measured: volume 10.32 Å³/atom (298 K, diffraction)."], "structure": {"origin_choice": 2, "cell": {"a": 8.33}, "sites": [["Zn", "8a", 0.125, 0.125, 0.125], ["Cr", "16d", 0.5, 0.5, 0.5], ["O", "32e", 0.2612, 0.2612, 0.2612]], "relaxed_in": "r²SCAN+U (U = 1 eV on Cr)", "before_relaxation": {"source": "a calculated one from the Open Quantum Materials Database", "space_group": "I4_1/amd", "origin_choice": 2, "cell": {"a": 5.995, "c": 8.193}, "sites": [["Zn", "4a", 0, 0.75, 0.125], ["Cr", "8d", 0, 0, 0.5], ["O", "16h", 0, 0.0262, 0.2567]]}}, "notes_on_the_results": {"notes": ["The crystal's relaxation began in space group I4_1/amd with 14 atoms in the primitive cell, and ended within 0.03 Å of the higher symmetry of space group Fd-3m.", "Through its 4 O, Zn shares corners with 12 Cr. Through its 6 O, Cr shares edges with 6 Cr, and corners with 6 Zn.", "Learned potentials relaxed some other structures of this formula and put them higher, and DFT didn't calculate them, so one may still be lower.", "In its magnetic order, a distortion strains the crystal by up to 0.2% and shifts atoms by up to 0.01 Å, which is averaged out in the structure that is given.", "Occupations of the d shells' natural orbitals, out of 1 for each spin, with U = 1 eV on Cr: Cr, majority 0.98 × 3, 0.31, 0.30 and minority 0.24 × 2, 0.09 × 3."]}, "run_times": {"relaxation_and_ground_state": ["The learned potential PET-OMat, first guess at the structure, which DFT may not use (14 atoms): 8 s on 4 vCPUs (AMD EPYC).", "r²SCAN+U single point, 8 runs: from 6 s (14 atoms, 75 k-points, light settings) to 15 s (28 atoms, 32 k-points, spin-polarised, light settings) on 4 vCPUs (AMD EPYC), summing to 77 s.", "r²SCAN+U relaxation (14 atoms, 75 k-points, spin-polarised, 6 steps): 13 s on 4 vCPUs (AMD EPYC).", "r²SCAN+U relaxation, 5 runs (spin-polarised): from 12 s (14 atoms, 7×7×7 k-mesh, 2 steps) to 17 s (28 atoms, 150 k-points, 2 steps) on 16 vCPUs (AMD EPYC), summing to 72 s.", "r²SCAN+U single point with band energies, 2 runs (28 atoms, 150 k-points, spin-polarised): 20 s (bands at 4 k-points) and 52 s (bands at 59 k-points) on 16 vCPUs (AMD EPYC).", "Together these used 45 vCPU-minutes."]}}